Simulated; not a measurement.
{"material": "amorphous Be₀.₇Nb₀.₃O₁.₄₅ on Si", "family": "amorphous insulators on silicon, germanium and other cubic channels", "design": {"channel": "Si", "host": "Be", "guest": "Nb", "share": 0.3, "nitrogen": 0}, "what": "one cell of amorphous Be₀.₇Nb₀.₃O₁.₄₅", "formula": "Be37Nb16O77", "method": "Quenched from the melt with the learned potential PET-MAD, which also gave the vibrations, and relaxed with its cell in r²SCAN (our DFT code). The gap with vibrations is from one snapshot, so its difference from the gap at rest is noisy. A gap is at Γ. It passes over one filled level for every 20 anions, and up to as many empty ones that are spread over fewer than ten atoms. The optical permittivity is from r²SCAN in VASP.", "check_against_measurements": {"summary": "This method failed its check, against internal photoemission from one group on 12 channels and photoemission from seven groups on silicon. Between channels, a change in the insulator's conduction edge over the channel's valence edge was 0.68 eV off (root mean square), where 0.5 was allowed and predicting no change gives 0.70. A change of insulator was 0.69 eV off for electrons, against 0.64, and 0.87 for holes, against 0.92. Without silica, both were about twice as far off as predicting no change. Against internal photoemission, the conduction edges of insulators other than silica lay 0.5 eV too low on silicon, on average, and 0.5 eV too high on germanium. Barriers for holes were 0.7 eV too high on average, and Al₂O₃'s and HfO₂'s on silicon 0.9 to 2.3 eV too high. Nine of the alloy channels weren't compared, SiGe among them. The channel's gap, which the barrier for electrons subtracts, is unchecked, as are the density, the permittivity and the bonds.", "properties": {}}, "caveats": ["By our own rule, a cell is partly crystallised if its cations' strongest Bragg peak is over half a perfect crystal's. Glassy ones have 0.15 to 0.4 of it, and some lie between.", "The hybrid's gaps of these glasses can miss those of real films by about 2 eV either way. Silica's is 9.9 eV against a measured 8.9 (Afanas'ev and Stesmans, 2000)."], "quench_ps": 14.1, "partly_crystallised": false, "density_g_cm3": 3.289, "optical_permittivity_zz": 3.365, "gap_ev": {"r2scan": 3.926, "hse06": 5.022, "dielectric_dependent_pbe0": 6.215, "dielectric_dependent_pbe0_with_vibrations": 5.801}, "cations": {"Be": {"anions_around": 3.432, "median_bond_angstrom": 1.576}, "Nb": {"anions_around": 5.5, "median_bond_angstrom": 1.957}}, "largest_force_left_ev_angstrom": 0.025, "structure_from_learned_potential": {"lattice_angstrom": [[11.612, 0.0, 0.0], [0.0, 11.612, 0.0], [0.0, 0.0, 11.612]], "sites_fractional": [["O", 0.5934, 0.9762, 0.5713], ["O", 0.8278, 0.5324, 0.9931], ["Be", 0.7967, 0.7733, 0.7903], ["O", 0.06, 0.1503, 0.3031], ["O", 0.9903, 0.6948, 0.0541], ["Be", 0.0314, 0.0405, 0.9802], ["O", 0.6022, 0.7346, 0.1848], ["O", 0.1234, 0.5578, 0.4476], ["O", 0.2184, 0.1725, 0.4807], ["Be", 0.9865, 0.7792, 0.9395], ["O", 0.5567, 0.189, 0.8328], ["Be", 0.2971, 0.5205, 0.1562], ["O", 0.675, 0.118, 0.2237], ["Be", 0.3156, 0.3047, 0.8402], ["O", 0.0743, 0.0431, 0.1158], ["Be", 0.8559, 0.326, 0.1669], ["O", 0.0207, 0.209, 0.705], ["Be", 0.8136, 0.6609, 0.608], ["Be", 0.5157, 0.7544, 0.9358], ["O", 0.908, 0.2059, 0.1403], ["Be", 0.0493, 0.1766, 0.1631], ["Be", 0.6509, 0.5174, 0.6547], ["Be", 0.126, 0.9123, 0.0852], ["Be", 0.7, 0.949, 0.6534], ["O", 0.031, 0.4922, 0.9113], ["O", 0.3833, 0.7916, 0.2509], ["Be", 0.4311, 0.4674, 0.6958], ["O", 0.106, 0.1373, 0.9182], ["O", 0.6332, 0.3677, 0.9608], ["Nb", 0.4206, 0.7682, 0.4549], ["Be", 0.6136, 0.3637, 0.0983], ["O", 0.3648, 0.5796, 0.6955], ["O", 0.5882, 0.6567, 0.9789], ["O", 0.322, 0.3846, 0.1744], ["O", 0.4697, 0.7748, 0.6097], ["O", 0.3075, 0.2757, 0.9684], ["O", 0.0683, 0.8453, 0.1948], ["O", 0.1326, 0.2607, 0.1059], ["Be", 0.4795, 0.0241, 0.6293], ["Be", 0.2399, 0.62, 0.6883], ["Nb", 0.9449, 0.3067, 0.611], ["Nb", 0.6806, 0.5239, 0.9436], ["O", 0.7316, 0.5673, 0.565], ["Nb", 0.5439, 0.1962, 0.2721], ["O", 0.2667, 0.5942, 0.2716], ["Be", 0.9834, 0.7346, 0.1934], ["Be", 0.354, 0.6711, 0.2156], ["O", 0.5366, 0.4615, 0.6004], ["O", 0.8546, 0.8116, 0.9027], ["O", 0.4031, 0.6068, 0.1138], ["O", 0.4551, 0.9156, 0.4019], ["O", 0.8795, 0.9941, 0.2461], ["O", 0.6761, 0.5144, 0.3516], ["O", 0.0261, 0.8692, 0.68], ["Be", 0.7862, 0.1095, 0.6487], ["Nb", 0.7927, 0.0936, 0.1053], ["O", 0.48, 0.8722, 0.993], ["O", 0.2307, 0.99, 0.3204], ["O", 0.5065, 0.2763, 0.1217], ["O", 0.4393, 0.0432, 0.2082], ["Nb", 0.007, 0.5334, 0.0735], ["O", 0.1607, 0.4932, 0.1001], ["Nb", 0.4029, 0.9037, 0.138], ["O", 0.2945, 0.9183, 0.856], ["Be", 0.2213, 0.625, 0.3889], ["Be", 0.554, 0.8333, 0.7161], ["Nb", 0.0323, 0.9865, 0.2797], ["O", 0.4325, 0.1627, 0.6546], ["Nb", 0.1609, 0.8657, 0.7959], ["Nb", 0.72, 0.833, 0.2252], ["O", 0.5297, 0.1026, 0.4043], ["Be", 0.4791, 0.2468, 0.7466], ["O", 0.7336, 0.9242, 0.0806], ["O", 0.7143, 0.0563, 0.7427], ["O", 0.2709, 0.7271, 0.4618], ["O", 0.8939, 0.0245, 0.9852], ["O", 0.8532, 0.752, 0.2378], ["O", 0.6642, 0.5267, 0.7851], ["O", 0.693, 0.8246, 0.7187], ["O", 0.6093, 0.5047, 0.1263], ["Nb", 0.0308, 0.4812, 0.3505], ["O", 0.0342, 0.9266, 0.4348], ["Be", 0.1822, 0.3641, 0.1672], ["Be", 0.7697, 0.5312, 0.4423], ["Be", 0.6289, 0.2403, 0.9256], ["Be", 0.4276, 0.9006, 0.8571], ["O", 0.6747, 0.9028, 0.3597], ["O", 0.4951, 0.6333, 0.405], ["O", 0.075, 0.8973, 0.9494], ["O", 0.4711, 0.7671, 0.8134], ["O", 0.0273, 0.3122, 0.4709], ["Be", 0.1153, 0.2425, 0.3886], ["Be", 0.3101, 0.3472, 0.3108], ["O", 0.4165, 0.3619, 0.7722], ["Be", 0.3806, 0.3084, 0.0795], ["O", 0.3512, 0.0053, 0.5568], ["O", 0.0217, 0.6078, 0.2451], ["Be", 0.5409, 0.6243, 0.1141], ["O", 0.0638, 0.7177, 0.8408], ["O", 0.7057, 0.163, 0.9973], ["O", 0.2609, 0.9138, 0.0842], ["Be", 0.1829, 0.2189, 0.9936], ["Nb", 0.9368, 0.8823, 0.5528], ["O", 0.868, 0.745, 0.5212], ["Be", 0.3949, 0.713, 0.7138], ["O", 0.1277, 0.5549, 0.687], ["O", 0.8247, 0.9933, 0.5829], ["Nb", 0.5229, 0.4711, 0.4338], ["O", 0.7284, 0.3492, 0.1806], ["O", 0.5047, 0.9698, 0.7645], ["Nb", 0.2666, 0.1306, 0.63], ["O", 0.1658, 0.0329, 0.7129], ["Be", 0.5842, 0.9744, 0.4365], ["O", 0.2514, 0.7524, 0.7163], ["Nb", 0.3484, 0.062, 0.3847], ["O", 0.8911, 0.4865, 0.4234], ["Be", 0.1169, 0.1585, 0.7899], ["O", 0.2334, 0.2384, 0.7543], ["O", 0.9475, 0.4209, 0.1819], ["Be", 0.6868, 0.4667, 0.2293], ["Be", 0.823, 0.9127, 0.9769], ["O", 0.5727, 0.3277, 0.3619], ["O", 0.9233, 0.4444, 0.6933], ["O", 0.8623, 0.6672, 0.7327], ["Nb", 0.0009, 0.5724, 0.7755], ["O", 0.3775, 0.4277, 0.4036], ["O", 0.1611, 0.3568, 0.3107], ["O", 0.3631, 0.2161, 0.3168], ["O", 0.8064, 0.2304, 0.6005], ["Be", 0.5961, 0.0693, 0.7928]]}, "structure_after_r2scan": {"lattice_angstrom": [[11.479, 0.118, -0.232], [0.118, 11.78, 0.297], [-0.232, 0.297, 11.407]], "sites_fractional": [["O", 0.584, 0.944, 0.5956], ["O", 0.8112, 0.5433, 0.017], ["Be", 0.8204, 0.7704, 0.79], ["O", 0.057, 0.1409, 0.2978], ["O", 0.9943, 0.6943, 0.0616], ["Be", 0.0402, 0.0361, 0.9766], ["O", 0.5912, 0.8251, 0.1945], ["O", 0.1282, 0.5307, 0.4541], ["O", 0.2136, 0.1666, 0.4724], ["Be", 0.0022, 0.7788, 0.9416], ["O", 0.5763, 0.2362, 0.785], ["Be", 0.2756, 0.5111, 0.1609], ["O", 0.6754, 0.0965, 0.2106], ["Be", 0.3083, 0.306, 0.8369], ["O", 0.0819, 0.0357, 0.1161], ["Be", 0.8509, 0.3169, 0.1711], ["O", 0.0149, 0.2072, 0.6967], ["Be", 0.8175, 0.6612, 0.6088], ["Be", 0.5244, 0.7763, 0.923], ["O", 0.9037, 0.2041, 0.1291], ["Be", 0.0461, 0.1698, 0.157], ["Be", 0.6459, 0.5282, 0.6574], ["Be", 0.1418, 0.9016, 0.0912], ["Be", 0.7086, 0.9563, 0.6668], ["O", 0.0122, 0.4972, 0.9243], ["O", 0.3924, 0.766, 0.2558], ["Be", 0.4309, 0.4852, 0.7087], ["O", 0.1102, 0.1331, 0.9145], ["O", 0.6239, 0.3806, 0.9567], ["Nb", 0.4239, 0.7423, 0.4352], ["Be", 0.6034, 0.3548, 0.0946], ["O", 0.3832, 0.602, 0.7223], ["O", 0.558, 0.6592, 0.9835], ["O", 0.3156, 0.3772, 0.1759], ["O", 0.496, 0.7448, 0.5908], ["O", 0.3021, 0.2736, 0.968], ["O", 0.0727, 0.8378, 0.2032], ["O", 0.128, 0.2549, 0.1015], ["Be", 0.4758, 0.0006, 0.6426], ["Be", 0.2547, 0.6383, 0.7048], ["Nb", 0.9384, 0.3145, 0.6049], ["Nb", 0.6669, 0.5355, 0.95], ["O", 0.73, 0.5716, 0.5676], ["Nb", 0.5498, 0.1795, 0.2732], ["O", 0.2555, 0.5866, 0.2739], ["Be", 0.9806, 0.7318, 0.2002], ["Be", 0.331, 0.6664, 0.2059], ["O", 0.5356, 0.4574, 0.6135], ["O", 0.8694, 0.8155, 0.9027], ["O", 0.3659, 0.5991, 0.1005], ["O", 0.4572, 0.9016, 0.4077], ["O", 0.8798, 0.9912, 0.2387], ["O", 0.6772, 0.4904, 0.358], ["O", 0.012, 0.8795, 0.6862], ["Be", 0.7794, 0.1228, 0.649], ["Nb", 0.7899, 0.0963, 0.0811], ["O", 0.4904, 0.8857, 0.9851], ["O", 0.2292, 0.9791, 0.3312], ["O", 0.5016, 0.269, 0.1212], ["O", 0.4401, 0.0355, 0.2119], ["Nb", 0.9889, 0.535, 0.0868], ["O", 0.1434, 0.484, 0.1115], ["Nb", 0.4323, 0.8946, 0.144], ["O", 0.3021, 0.9153, 0.8633], ["Be", 0.22, 0.605, 0.3966], ["Be", 0.5847, 0.8184, 0.6725], ["Nb", 0.04, 0.9788, 0.2803], ["O", 0.413, 0.2258, 0.6154], ["Nb", 0.1688, 0.8747, 0.7937], ["Nb", 0.7385, 0.8754, 0.2408], ["O", 0.544, 0.0844, 0.411], ["Be", 0.4742, 0.2899, 0.7142], ["O", 0.7441, 0.935, 0.064], ["O", 0.7073, 0.0633, 0.7442], ["O", 0.2775, 0.7021, 0.4672], ["O", 0.9003, 0.0334, 0.9703], ["O", 0.8485, 0.7635, 0.2378], ["O", 0.6598, 0.5511, 0.7893], ["O", 0.7208, 0.8236, 0.7102], ["O", 0.585, 0.4952, 0.1286], ["Nb", 0.0247, 0.4604, 0.3617], ["O", 0.0252, 0.9294, 0.4412], ["Be", 0.1722, 0.3545, 0.1675], ["Be", 0.7684, 0.5211, 0.4517], ["Be", 0.6318, 0.2668, 0.8981], ["Be", 0.4362, 0.9306, 0.8532], ["O", 0.699, 0.9038, 0.3936], ["O", 0.4943, 0.6016, 0.4008], ["O", 0.0853, 0.8952, 0.9532], ["O", 0.4957, 0.8058, 0.7901], ["O", 0.0186, 0.2983, 0.4605], ["Be", 0.1106, 0.2297, 0.3847], ["Be", 0.3087, 0.3306, 0.3129], ["O", 0.399, 0.3785, 0.7754], ["Be", 0.3724, 0.3037, 0.0817], ["O", 0.3619, 0.0139, 0.5647], ["O", 0.0021, 0.5987, 0.2566], ["Be", 0.4938, 0.5897, 0.0861], ["O", 0.0777, 0.7179, 0.8443], ["O", 0.6941, 0.1741, 0.9751], ["O", 0.2784, 0.8921, 0.0987], ["Be", 0.1801, 0.2155, 0.9905], ["Nb", 0.92, 0.8902, 0.5544], ["O", 0.8718, 0.7471, 0.5236], ["Be", 0.4126, 0.7311, 0.7074], ["O", 0.1537, 0.5595, 0.7038], ["O", 0.8139, 0.0104, 0.5832], ["Nb", 0.5233, 0.4449, 0.4407], ["O", 0.72, 0.3396, 0.179], ["O", 0.4778, 0.0335, 0.772], ["Nb", 0.2756, 0.1469, 0.6248], ["O", 0.1728, 0.0349, 0.7125], ["Be", 0.5866, 0.9551, 0.451], ["O", 0.2611, 0.7714, 0.7063], ["Nb", 0.3531, 0.0488, 0.3872], ["O", 0.8914, 0.4696, 0.4514], ["Be", 0.1189, 0.1514, 0.7819], ["O", 0.2284, 0.2381, 0.7508], ["O", 0.9375, 0.4114, 0.1986], ["Be", 0.6748, 0.4501, 0.2335], ["Be", 0.8351, 0.9187, 0.9672], ["O", 0.5752, 0.3067, 0.3643], ["O", 0.9482, 0.446, 0.693], ["O", 0.8731, 0.661, 0.7364], ["Nb", 0.0177, 0.5736, 0.779], ["O", 0.3768, 0.4056, 0.4077], ["O", 0.1593, 0.343, 0.3118], ["O", 0.3692, 0.2014, 0.3163], ["O", 0.7941, 0.2473, 0.6042], ["Be", 0.5903, 0.1068, 0.7805]]}, "run_times": ["r²SCAN and HSE06 on the channel's crystal in our DFT code (8 atoms): 26 s on 16 vCPUs (Intel Xeon).", "melt, quench and vibrations of the glass with PET-MAD, 6 runs (130 atoms): 1,190 to 4,133 s each on 4 vCPUs (AMD EPYC, Intel Xeon).", "r²SCAN relaxation of the glass in our DFT code, 6 runs (130 atoms): 104 to 1,177 s each on 16 vCPUs (AMD EPYC, Intel Xeon).", "levels of the glass in our DFT code, once with HSE06 and twice with dielectric-dependent PBE0, 6 runs (130 atoms): 264 to 456 s each on 16 vCPUs (AMD EPYC, Intel Xeon).", "melt and quench of the insulator on the channel with PET-MAD, 10 runs (234 atoms): 614 to 2,981 s each on 16 vCPUs (AMD EPYC, Intel Xeon).", "r²SCAN relaxation of the stack in our DFT code, 10 runs (234 atoms): 98 to 318 s each on 16 vCPUs (AMD EPYC, Intel Xeon)."]}